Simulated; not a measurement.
{"series": "Capture at the levels of La_Hf–W_Hf in monoclinic HfO₂", "what_changes": "the charge", "about": "These values are gathered from the members' own records, and the series may have further members that aren't given here. A pair of members is compared in the methods that have both. The methods disagree on it if two put it in opposite orders, each by more than any stated margin, and it's otherwise too close to tell if one is within that margin. Signs are counted likewise. A percentage is null where the mean size is within the margin. Agreement between methods doesn't show that they're right.", "quantities": [{"quantity": "the level above the valence band, in eV", "methods_and_checks": ["DFT, in supercells of 120 to 224 sites, with the screened hybrid HSE06, r²SCAN with 1/ε∞ of exact exchange (DD-r²SCAN), the middle-range hybrid HISS and plain r²SCAN. Each has its own band edges and its own curves, along the line between the two charges' minima. A small v is a vacancy. HSE06's levels passed their lab check, missing 55 measured ones, mostly in Si, Ge and GaN, by 0.13 eV on average (10% of the gap), while HISS's and r²SCAN's failed it. HSE06's differences within a host missed by 0.14 eV, nearly their own mean size, its only three in oxides were about 0.4 eV too shallow, and no gate oxide or silicon nitride was checked."], "members": [{"member": "(+1/0)", "HSE06": 3.11, "DD-r²SCAN": 3.45, "HISS": 3.47, "r²SCAN": 2.49}, {"member": "(0/-1)", "HSE06": 3.74, "DD-r²SCAN": 4.04, "HISS": 4.17, "r²SCAN": 3.05}], "agreement": {"margin": 0.03, "all methods": {"on_each_member's_sign": {"agree": 2, "disagree": 0}, "on_each_pair's_order": {"disagree": 0}}, "DD-r²SCAN against HSE06": {"on_each_member's_sign": {"agree": 2, "disagree": 0}, "on_each_pair's_order": {"disagree": 0}, "mean_difference": 0.32, "mean_absolute_difference_as_percent_of_the_mean_size": 9.3, "mean_absolute_difference_in_changes_between_members_as_percent_of_their_mean_size": 6.3}, "HISS against HSE06": {"on_each_member's_sign": {"agree": 2, "disagree": 0}, "on_each_pair's_order": {"disagree": 0}, "mean_difference": 0.395, "mean_absolute_difference_as_percent_of_the_mean_size": 11.5, "mean_absolute_difference_in_changes_between_members_as_percent_of_their_mean_size": 11.1}, "r²SCAN against HSE06": {"on_each_member's_sign": {"agree": 2, "disagree": 0}, "on_each_pair's_order": {"disagree": 0}, "mean_difference": -0.655, "mean_absolute_difference_as_percent_of_the_mean_size": 19.1, "mean_absolute_difference_in_changes_between_members_as_percent_of_their_mean_size": 11.1}}}, {"quantity": "the mean of the two charges' relaxation energies, in eV", "methods_and_checks": ["DFT, in supercells of 120 to 224 sites, with the screened hybrid HSE06, r²SCAN with 1/ε∞ of exact exchange (DD-r²SCAN), the middle-range hybrid HISS and plain r²SCAN. Each has its own band edges and its own curves, along the line between the two charges' minima. A small v is a vacancy. These missed their lab check: 20 in HSE06, mostly in GaN, were too large by 0.17 eV on average (53% of their mean), as an offset and not a factor, though changes within a host were good to 28%."], "members": [{"member": "(+1/0)", "HSE06": 0.94, "DD-r²SCAN": 0.99, "HISS": 1.02, "r²SCAN": 0.86}, {"member": "(0/-1)", "HSE06": 0.95, "DD-r²SCAN": 0.99, "HISS": 1.03, "r²SCAN": 0.87}], "agreement": {"margin": 0.03, "all methods": {"on_each_member's_sign": {"agree": 2, "disagree": 0}, "on_each_pair's_order": {"agree": 0, "disagree": 0}}, "DD-r²SCAN against HSE06": {"on_each_member's_sign": {"agree": 2, "disagree": 0}, "on_each_pair's_order": {"agree": 0, "disagree": 0}, "mean_difference": 0.045, "mean_absolute_difference_as_percent_of_the_mean_size": 4.8, "mean_absolute_difference_in_changes_between_members_as_percent_of_their_mean_size": null}, "HISS against HSE06": {"on_each_member's_sign": {"agree": 2, "disagree": 0}, "on_each_pair's_order": {"agree": 0, "disagree": 0}, "mean_difference": 0.08, "mean_absolute_difference_as_percent_of_the_mean_size": 8.5, "mean_absolute_difference_in_changes_between_members_as_percent_of_their_mean_size": null}, "r²SCAN against HSE06": {"on_each_member's_sign": {"agree": 2, "disagree": 0}, "on_each_pair's_order": {"agree": 0, "disagree": 0}, "mean_difference": -0.08, "mean_absolute_difference_as_percent_of_the_mean_size": 8.5, "mean_absolute_difference_in_changes_between_members_as_percent_of_their_mean_size": null}}}, {"quantity": "the classical barrier to capturing an electron, in eV, where the level is in the gap and the curves give one under 2.5", "methods_and_checks": ["DFT, in supercells of 120 to 224 sites, with the screened hybrid HSE06, r²SCAN with 1/ε∞ of exact exchange (DD-r²SCAN), the middle-range hybrid HISS and plain r²SCAN. Each has its own band edges and its own curves, along the line between the two charges' minima. A small v is a vacancy. These missed their lab check: half of 16 in HSE06 were 0.12 to 2.3 eV where the measured activation energy is under 0.09, so a high one doesn't show that the real capture is slow."], "members": [{"member": "(+1/0)", "note": "DD-r²SCAN's, HISS's and r²SCAN's rest on an extended curve."}, {"member": "(0/-1)"}]}, {"quantity": "the classical barrier to capturing a hole, in eV, where the level is in the gap and the curves give one under 2.5", "methods_and_checks": ["DFT, in supercells of 120 to 224 sites, with the screened hybrid HSE06, r²SCAN with 1/ε∞ of exact exchange (DD-r²SCAN), the middle-range hybrid HISS and plain r²SCAN. Each has its own band edges and its own curves, along the line between the two charges' minima. A small v is a vacancy. These missed their lab check: half of 16 in HSE06 were 0.12 to 2.3 eV where the measured activation energy is under 0.09, so a high one doesn't show that the real capture is slow."], "members": [{"member": "(+1/0)"}, {"member": "(0/-1)", "note": "HSE06's and r²SCAN's rest on an extended curve."}]}]}